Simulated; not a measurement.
{"material": "amorphous In₈₄Zn₁₆ oxide", "nominal_atomic_percent": {"In": 34.71, "O": 58.68, "Zn": 6.61}, "how_its_cells_were_made": "The learned potential PET-MAD-S 1.6 cooled 6 melts of about 98 atoms (starting temperature 3100 to 3700 K) at 68 to 250 K/ps, with its pressure corrected to DFT's, to 45% of their starting temperature, and then to 300 K in a few ps. VASP, in r²SCAN+rVV10 without spin, then relaxed each glass's atoms and volume at 0 K. Springs kept the hot anions from pairing. So fast a quench leaves more disorder than a real glass has, and the composition may really crystallise or unmix.", "cell": "Number 5 of 6. One cell's values scatter about the glass's.", "atoms_in_the_cell": {"In": 34, "O": 58, "Zn": 7}, "structure": {"method": "A learned potential's quench, last relaxed in r²SCAN+rVV10 by our DFT code.", "cubic_cell_side_angstrom": 10.974, "positions_angstrom": {"In": [[0.19, 4.5, 0.66], [8.23, 2.98, 2.1], [7.81, 0.18, 7.79], [2.69, 8.13, 5.03], [2.83, 4.98, 3.24], [7.78, 5.21, 10.2], [0.78, 7.92, 2.05], [2.64, 10.38, 7.2], [6.09, 6.77, 4.59], [5.64, 4.67, 1.64], [8.39, 7.01, 1.79], [9.79, 10.92, 1.69], [5.22, 7.35, 7.77], [2.3, 2.23, 8.75], [9.54, 2.25, 9.78], [5.65, 2.34, 9.99], [6.83, 4.38, 7.43], [3.16, 4.84, 6.6], [2.18, 2.07, 1.31], [7.85, 9.45, 10.31], [4.61, 10.43, 10.32], [2.02, 7.75, 9.77], [3.88, 8.57, 2.19], [8.44, 7.36, 7.48], [8.87, 9.17, 4.62], [5.44, 9.79, 5.58], [2.72, 1.6, 4.86], [7.58, 1.16, 4.8], [5.15, 1.25, 2.07], [10.7, 1.48, 6.6], [0.51, 10.59, 10.11], [10.71, 4.88, 7.77], [5.15, 7.28, 10.72], [3.22, 4.73, 10.26]], "O": [[4.15, 3.33, 8.86], [8.77, 1.16, 2.98], [1.89, 1.43, 6.81], [4.66, 8.27, 4.18], [2.39, 6.09, 5.1], [10.61, 6.94, 8.38], [0.62, 1.28, 4.44], [6.91, 6.27, 8.53], [10.37, 9.38, 3.12], [3.69, 6.62, 9.08], [3.2, 0.25, 8.99], [5.44, 5.25, 10.64], [1.18, 3.75, 2.51], [7.73, 5.03, 1.36], [1.78, 4.35, 8.01], [8.96, 1.87, 7.84], [9.18, 0.1, 5.82], [9.85, 2.79, 0.78], [8.6, 9.31, 8.38], [6.32, 0.49, 6.45], [9.38, 0.09, 10.55], [9.3, 3.98, 3.54], [10.68, 3.52, 6.05], [3.87, 8.62, 6.85], [7.87, 7.41, 3.72], [4.11, 1.39, 0.21], [5.17, 5.52, 6.49], [2.6, 6.82, 2.25], [0.84, 0.41, 1.07], [7.26, 3.42, 9.23], [8.39, 7.22, 10.61], [1.47, 5.93, 10.62], [6.63, 8.02, 6.28], [0.42, 8.62, 0.07], [3.5, 3.53, 4.98], [6.54, 0.4, 9.65], [1.22, 9.43, 5.83], [6.42, 2.69, 1.0], [1.26, 9.3, 8.56], [5.26, 5.16, 3.62], [6.2, 2.15, 3.57], [3.66, 10.81, 5.37], [2.11, 9.19, 3.21], [0.35, 1.35, 8.91], [3.26, 1.4, 2.89], [1.7, 3.18, 10.61], [9.73, 7.95, 5.97], [3.64, 4.11, 1.44], [3.48, 8.68, 0.06], [8.27, 9.28, 1.37], [5.86, 8.78, 9.52], [7.02, 10.1, 4.13], [10.4, 6.4, 1.48], [5.2, 10.2, 1.55], [7.14, 3.28, 5.71], [8.73, 5.3, 6.9], [5.81, 7.45, 1.71], [9.85, 4.51, 9.71]], "Zn": [[5.46, 3.51, 4.72], [8.92, 4.26, 5.33], [10.91, 3.0, 3.83], [0.82, 10.38, 4.09], [6.66, 9.25, 2.43], [0.08, 8.54, 7.18], [10.34, 7.07, 10.33]]}}, "density": {"method": "The volume that VASP's r²SCAN+rVV10 gave after the learned potential's quench.", "known_error": "It was 4% from the measured density (root mean square) in 45 oxide glasses and dense films.", "g_per_cm3": 6.65}, "thermal_conductivity": {"method": "Calculated by the harmonic theory of Allen and Feldman, in r²SCAN+rVV10 without spin, by our plane-wave PAW DFT code. That relaxed the cell's atoms again at its volume, to 0.003 eV/Å, and found its force constants by perturbation theory, at 500 eV and Γ. They were interpolated to 4×4×4 wavevectors, with the long-ranged forces of the Born charges. A mode's diffusivity sums its couplings to the others by the heat flux, and we gave that sum's delta function a Gaussian's standard deviation of 0.98 meV, which is four spacings of the lower half of the modes. The modes have Bose–Einstein statistics, and the structure is frozen at every temperature. Anharmonicity, the long free paths of sound waves, any electrons' heat and a film's interfaces are left out.", "known_error": "It usually reads low, and it failed its check on films. For about 55 bulk oxide glasses at room temperature, it gave a median 0.8 of the measured value, and 0.65 to 1.1 for eight in ten. About a quarter of those were measured as diffusivities, which we multiplied by our own heat capacities. For 19 oxide and nitride films the median was 0.8 too, but that range was 0.5 to 1.6, and it predicted the changes between one laboratory's films no better than assuming none. In–Zn and In–Ga–Zn oxides read 0.45 to 0.75, and no oxide of Hf or Zr could be checked. Other temperatures are nearly unchecked, and the cold values can be much lower still, as Si₃N₄'s was at 100 K.", "cautions": ["Some of these results are doubtful; see the notes after them."], "at_300_k_w_per_m_k": 0.787, "along_x_y_and_z_at_300_k_w_per_m_k": [0.766, 0.79, 0.805], "by_temperature_w_per_m_k": {"100 K": 0.454, "150 K": 0.589, "200 K": 0.682, "250 K": 0.744, "300 K": 0.787, "400 K": 0.837, "500 K": 0.864, "600 K": 0.88}, "notes_on_the_results": {"cautions": ["In this cell, some interpolated modes away from Γ are imaginary, and are left out."]}}, "dielectric_response": {"method": "Perturbation theory in r²SCAN+rVV10 by our DFT code, on a shifted 2×2×2 mesh, with the ions' part from the harmonic modes at Γ. One soft mode can dominate that part in a cell.", "known_error": "These weren't themselves checked against measurements. In 356 oxide cells both constants were a median 2% above those of a method in VASP, whose static constant erred by about 25% against measured oxides. That one was 1.6 to 1.8 times too high for five of nine films with much La or Zr, and only 0.4 to 0.6 of the four highest measured constants, those of Nb₂O₅, SrTa₂O₆, LaLuO₃ and a bismuth borate.", "electronic_dielectric_constant": 4.55, "static_dielectric_constant": 18.1, "mean_born_charges_e": {"In": 3.22, "O": -2.14, "Zn": 2.1}}, "notes_on_the_results": {"remarks": ["3 of the 6 melts showed Bragg peaks at first, and ended amorphous only when cooled again, faster."]}, "run_times": ["r²SCAN+rVV10 relaxation, perturbation theory with a field and Allen–Feldman sums in our DFT code (99 atoms): 645 s on 16 vCPUs (AMD EPYC)."]}